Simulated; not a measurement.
{"material": "amorphous Al₃O₃N", "defect": "H in place of O", "method": "These results are calculated by density functional theory, in the hybrid HSE06 unless a key names another functional. The film is modelled by 6 periodic cells, with no surface, which were chosen from 12 for a low energy and a wide gap. First the learned potential PET-MAD-S 1.6 quenched them from the melt at about 60 K/ps, with springs to keep hot anions from pairing. r²SCAN then aged each by keeping whichever of over 100 local disturbances lowered it, and r²SCAN+rVV10 relaxed it to zero stress. Plain r²SCAN then relaxed its atoms once more. Each site is a random O atom of a cell. The film only relaxes about the defect, and isn't melted or annealed with it, so an impurity that was there during growth may be bonded otherwise. Our plane-wave PAW DFT code relaxed each charge at fixed volume and spin, first in r²SCAN (500 eV) from distorted starts and from the neighbouring charges' structures, and then in HSE06 (450 eV) from the best of those, at the k-point (¼, ¼, ¼), with Γ too for the band edges. Spin–orbit coupling and zero-point motion are left out. Charged cells have Kumagai and Oba's correction, and vertical levels that of Gake et al., both in our own code, with the film's dielectric constants from perturbation theory in r²SCAN, at Γ in one to three of its cells.", "known_error": "In our tests, mostly on vacancies, H and main-group guests in oxides and nitrides, a site's thermodynamic level in HSE06 moved by 0.05 eV in VASP at the same structures (root mean square), by 0.2 in a cell four times as large, and by 0.2 with 60% more starts, which moved a mean of six sites by 0.1. Most hardly moved, and a few by 1 eV or more. Those starts moved HSE06's vertical levels by 0.4 eV, and formation energies in both HSE06 and r²SCAN by 0.2, apart from two sites in Si₃N₄. Where we compared them, HSE06's gaps of such cells lay from about 1.5 eV under measured ones (SiO₂ and AlN) to about 1 over (Nb₂O₅), so whether a level near an edge is in a real film's gap isn't settled.", "check_against_measurements": "We found no measured level of an identified defect in an amorphous nitride. In HSE06, eleven vertical levels in amorphous oxides were 0.9 eV from measured absorption, photoemission and detrapping energies (root mean square), which misses our bar of 0.6, though an absorption also has the attraction that these leave out. The error in a change was 1.2 eV, against 2.1 for predicting none. HSE06's thermodynamic levels in two silicate glasses failed against redox potentials in melts: under 80% of pairs were in order, and changes were worse than predicting none. A melt compensates each charge and these cells don't, and the errors follow the defect's charge, by about 1 eV for each unit.", "definitions": "A level is the Fermi level at which two relaxed charges are equal in energy, whatever barrier lies between them. A vertical level keeps the atoms of its first charge, and has no attraction between electron and hole. Each method's edges are its own highest filled and lowest empty levels of the same cell with nothing added. They can be tail states, and they and the film's own traps can lie on the miscoordinated atoms that a fast quench leaves. U is the level at which a charge gains an electron less that at which it loses one. It is given only at sites where every carrier is on or beside the defect, so its mean needn't be the difference of the mean levels. A carrier counts as spread if under about half of it lies in a sphere of 15 atoms' volume. So small a cell can't hold a shallow, hydrogen-like state. A state with no unpaired electron is spin-restricted. Each method has its own state of each charge, which is the lowest that it found, except that one with a spread carrier has to be 0.7 eV lower to count, and one with a carrier trapped elsewhere 0.5 eV. Charges that weren't tried can be lower, as the film itself can trap further carriers. A bond is any contact within 0.45 Å of the covalent radii's sum that no third atom bridges at over 80°. Formation energies have the Fermi level at the method's own valence edge, and exchange atoms with H₂ molecules and O₂ molecules. They leave out what the glass itself gained, where undoing the defect shows a gain. An atom's spin or share is that in its Voronoi cell.", "charges_tried": ["+1", "0", "−1"], "site": "2 of 6", "place_angstrom": [9.37, 5.64, 4.89], "bonds_of_the_O_that_was_there_in_r2scan": "Al at 1.76, Al at 1.79, Al at 1.87 Å", "the_host_cells_atoms_by_number_of_bonds_in_r2scan": {"Al": {"4": 33, "5": 14, "6": 1}, "N": {"4": 16}, "O": {"2": 1, "3": 46, "4": 1}}, "structure_before_relaxing_made_from_the_r2scan_host": {"lattice_angstrom": [[10.83, -0.021, -0.147], [-0.018, 10.621, 0.015], [-0.146, 0.015, 10.441]], "positions_angstrom": {"Al1": [10.69, 5.09, 6.1], "Al2": [5.33, 10.4, 3.78], "Al3": [3.83, 0.73, 1.38], "Al4": [0.95, 2.64, 6.53], "Al5": [10.08, 8.61, 6.7], "Al6": [8.13, 3.46, 7.27], "Al7": [7.91, 5.09, 4.01], "Al8": [6.47, 2.72, 2.48], "Al9": [2.58, 6.71, 5.22], "Al10": [0.28, -0.1, 8.35], "Al11": [0.52, 5.83, 0.44], "Al12": [1.4, 1.16, 0.45], "Al13": [2.4, 9.8, 6.02], "Al14": [5.52, 9.74, 6.76], "Al15": [6.26, 5.84, 8.37], "Al16": [10.57, 10.01, 4.4], "Al17": [7.61, 9.39, 5.25], "Al18": [5.13, 4.28, 5.08], "Al19": [6.81, 8.02, 2.64], "Al20": [9.78, 3.62, 1.84], "Al21": [5.9, 6.08, 0.78], "Al22": [2.0, 3.89, 9.03], "Al23": [5.61, 6.8, 5.37], "Al24": [7.56, 3.8, 10.16], "Al25": [9.07, 10.27, 0.11], "Al26": [6.55, 1.73, 5.51], "Al27": [9.34, 2.59, 4.32], "Al28": [3.84, 0.28, 8.81], "Al29": [3.45, 6.28, -0.08], "Al30": [4.07, 6.45, 3.14], "Al31": [4.03, 7.61, 7.81], "Al32": [8.48, 0.0, 2.88], "Al33": [1.47, 7.63, 7.89], "Al34": [8.14, 0.36, 7.85], "Al35": [9.42, 7.2, 4.07], "Al36": [9.36, 6.21, 8.26], "Al37": [2.45, 9.14, 3.05], "Al38": [1.61, 2.55, 3.37], "Al39": [6.6, 0.96, -0.03], "Al40": [2.16, 9.0, 0.1], "Al41": [8.26, 7.08, 0.03], "Al42": [3.68, 1.49, 5.9], "Al43": [1.11, 5.94, 3.24], "Al44": [5.14, 3.01, 8.13], "Al45": [5.31, 8.86, -0.07], "Al46": [10.78, 8.47, 1.59], "Al47": [10.2, 2.21, 9.25], "Al48": [3.98, 3.88, 2.24], "N49": [4.31, 5.56, 1.53], "N50": [4.08, 5.74, 4.91], "N51": [10.48, 0.5, 9.99], "N52": [4.77, 9.23, 8.45], "N53": [2.74, 0.24, 10.27], "N54": [6.61, 7.81, 0.82], "N55": [2.71, 8.03, 6.5], "N56": [2.49, 7.31, 3.38], "N57": [9.31, 8.7, 5.09], "N58": [7.06, 0.17, 6.4], "N59": [6.74, 4.03, 8.42], "N60": [4.36, 10.44, 5.41], "N61": [8.26, 3.55, 3.0], "N62": [5.06, 2.73, 6.18], "N63": [-0.16, 6.99, 7.38], "N64": [7.04, 9.61, 3.5], "O65": [1.22, 4.16, 7.43], "O66": [0.57, 9.86, 6.54], "O67": [10.7, 7.27, 2.91], "O68": [7.95, 6.73, 3.15], "O69": [5.43, 3.91, 3.37], "O70": [5.04, 6.16, 9.61], "O71": [2.9, 0.61, 7.28], "O72": [1.05, 7.47, 0.61], "O73": [1.55, 9.93, 4.37], "O74": [9.31, 0.78, 4.34], "O75": [8.66, 2.04, 8.21], "O76": [3.65, 3.57, 8.73], "O77": [5.44, 7.45, 3.58], "O78": [5.31, 1.39, 8.89], "O79": [1.87, 5.15, 10.28], "O80": [1.11, 5.73, 5.05], "O81": [7.54, -0.07, 9.43], "O82": [1.16, 2.73, -0.46], "O83": [10.95, 5.01, 1.82], "O84": [4.59, 2.29, 1.76], "O85": [6.26, 1.41, 3.76], "O86": [10.7, 2.56, 2.94], "O87": [9.31, 8.52, 0.47], "O88": [3.93, 10.11, 2.73], "O89": [5.23, 6.51, 7.14], "O90": [6.66, 5.3, 5.25], "O91": [7.48, 5.35, 0.52], "O92": [7.72, 6.85, 8.64], "O93": [2.14, 1.5, 2.04], "O94": [9.98, 9.72, 2.68], "O95": [10.52, 3.32, 5.43], "O96": [2.41, 4.09, 3.03], "O97": [6.35, 8.34, 5.93], "O98": [9.41, 3.28, 0.08], "O99": [9.66, 6.06, 9.97], "O100": [9.35, 4.68, 7.42], "O101": [9.41, 9.77, 7.85], "O102": [1.44, 9.54, 1.67], "O103": [2.12, 2.13, 5.17], "O104": [2.76, 6.8, 8.72], "O105": [6.78, 2.63, 0.64], "O106": [5.39, 10.5, 0.67], "O107": [8.13, 0.56, 1.3], "O108": [7.92, 2.83, 5.64], "O109": [3.71, 8.1, 0.36], "O110": [0.3, 1.59, 7.77], "O111": [1.25, 9.09, 8.89], "H112": [9.37, 5.64, 4.89]}}, "gap_in_hse06_ev": 4.77, "gap_in_r2scan_ev": 3.84, "levels": [{"charges": "+1/0", "above_valence_edge_in_hse06_ev": 4.33, "below_conduction_edge_in_hse06_ev": 0.43, "above_valence_edge_in_r2scan_ev": 3.58, "notes_on_hse06": ["Here a carrier lies mainly on the film's atoms beyond the defect's first neighbours at charge 0, in a trap that the film has anyway or that the defect made."]}, {"charges": "0/−1", "above_valence_edge_in_hse06_ev": 4.31, "below_conduction_edge_in_hse06_ev": 0.45, "above_valence_edge_in_r2scan_ev": 3.7, "notes_on_hse06": ["Here a carrier lies mainly on the film's atoms beyond the defect's first neighbours at charge 0 and −1, in a trap that the film has anyway or that the defect made."]}, {"charges": "+1/−1", "above_valence_edge_in_hse06_ev": 4.32, "below_conduction_edge_in_hse06_ev": 0.44, "above_valence_edge_in_r2scan_ev": 3.64, "notes_on_hse06": ["Here a carrier lies mainly on the film's atoms beyond the defect's first neighbours at charge −1, in a trap that the film has anyway or that the defect made."]}], "states_in_hse06": [{"charge": "+1", "unpaired_electrons": 0, "lowest_of_the_charges_tried_at_fermi_levels": "below 4.32 eV", "formation_energy_in_hse06_ev": 2.17, "formation_energy_in_r2scan_ev": 3.11, "correction_included_in_hse06_ev": 0.14, "bonds_of_the_added_H": "Al at 1.64 Å", "unpaired_electrons_tried_in_either_method": [0], "starts": {"HSE06": 1, "r²SCAN": 7}, "largest_force_ev_per_angstrom": 0.018, "relaxed_positions_of_atoms_that_moved_over_0.15_angstrom": {"Al1": [10.81, 5.1, 6.24], "Al7": [7.42, 4.95, 3.69], "O69": [5.71, 4.04, 3.32], "O96": [2.58, 4.0, 3.1]}}, {"charge": "0", "unpaired_electrons": 1, "carriers": "some trapped elsewhere in the film", "formation_energy_in_hse06_ev": 6.5, "formation_energy_in_r2scan_ev": 6.69, "bonds_of_the_added_H": "Al at 1.63, Al at 1.88 Å", "atoms_with_most_spin": [{"atom": "Al7", "spin": 0.31, "from_the_added_atom_angstrom": 2.9, "bonds": "O at 1.82, O at 1.84, N at 1.89, O at 2.12 Å"}, {"atom": "Al21", "spin": 0.24, "from_the_added_atom_angstrom": 5.4, "bonds": "O at 1.80, O at 1.82, N at 1.88, N at 1.91 Å"}], "other_minima": [{"uncorrected_energy_over_this_in_hse06_ev": 0.33, "unpaired_electrons": 1}, {"uncorrected_energy_over_this_in_hse06_ev": 0.93, "unpaired_electrons": 1}], "unpaired_electrons_tried_in_either_method": [1], "starts": {"HSE06": 3, "r²SCAN": 11}, "largest_force_ev_per_angstrom": 0.039, "relaxed_positions_of_atoms_that_moved_over_0.15_angstrom": {"Al7": [7.23, 5.1, 3.4], "Al21": [5.95, 6.0, 0.91], "O91": [7.54, 5.36, 0.36], "H112": [9.46, 5.79, 5.04]}}, {"charge": "−1", "unpaired_electrons": 0, "carriers": "some trapped elsewhere in the film", "lowest_of_the_charges_tried_at_fermi_levels": "above 4.32 eV", "formation_energy_in_hse06_ev": 10.81, "formation_energy_in_r2scan_ev": 10.38, "correction_included_in_hse06_ev": 0.34, "bonds_of_the_added_H": "Al at 1.63, Al at 1.84 Å", "shortest_new_or_shortened_unbridged_contacts_between_the_films_cations": ["Al7–Al21 at 2.65 Å"], "trapped_pairs": [{"what": "a pair of electrons", "mainly_on": [{"atom": "Al7", "share": 0.27, "from_the_added_atom_angstrom": 3.0, "bonds": "O at 1.85, O at 1.86, N at 1.93, Al at 2.65 Å"}, {"atom": "Al21", "share": 0.22, "from_the_added_atom_angstrom": 5.4, "bonds": "O at 1.85, O at 1.90, N at 1.93, N at 2.00, Al at 2.65 Å"}]}], "unpaired_electrons_tried_in_either_method": [0, 2], "starts": {"HSE06": 1, "r²SCAN": 26}, "largest_force_ev_per_angstrom": 0.041, "relaxed_positions_of_atoms_that_moved_over_0.15_angstrom": {"Al7": [7.21, 5.19, 3.26], "Al15": [6.28, 5.83, 8.51], "Al21": [5.96, 5.91, 1.04], "N49": [4.15, 5.55, 1.56], "O68": [8.05, 6.83, 3.24], "O69": [5.25, 3.73, 3.46], "O70": [5.06, 6.1, 9.75], "O77": [5.39, 7.59, 3.64], "O90": [6.65, 5.32, 5.04], "O91": [7.54, 5.38, 0.21], "H112": [9.48, 5.81, 5.07]}}]}